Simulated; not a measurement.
{"step": "H2* → 2 H*", "covered_by": "Si*, 18 in the cell, or 11.8 a nm²", "face": "TaSi₂(10-12)", "about": "Part of a network of reactions for the thermal atomic layer deposition of TaSi2 on itself. The slab was cut from the crystal at rev-vdW-DF2's lattice (a = 4.800, c = 6.586 Å), and is 7.6 Å thick, with its lowest 52% of atoms held and Si outermost. In rev-vdW-DF2 it had the lowest surface energy of 24 endings of 6 low-index faces that aren't polar, each in its smallest cell, at chemical potentials midway between those of the film's equilibria with its two neighbouring solids. In rev-vdW-DF2's tests of this slab with Cl, CO and an adatom, a finer k-mesh than the energies' moved an energy of adsorption by up to 0.009 eV (0.6%), a wider cell (where the site was the same) by 0.01 eV (0.7%), and more held layers by 0.06 eV (3.8%), where the percentages are of those energies' mean size.", "method": "Plane-wave PAW DFT in our DFT code. rev-vdW-DF2 made the structures and vibrations, from starts that learned potentials proposed, and r²SCAN+rVV10, optB88-vdW and RPBE are single points on those structures. optB88-vdW is close kin to rev-vdW-DF2, so their agreement shows little. RPBE has no dispersion, so it binds large fragments too weakly, to the slab and to each other. A star marks what is adsorbed. Energies are electronic, with no zero-point energy unless they say so. PET-MAD ran with D3 dispersion. The slab is Ta27Si60, with its lowest 45 atoms held, in a cell of 1.53 nm² by 25 Å, with a dipole correction. Its k-mesh is 2×2 shifted for structures and 3×3 shifted for energies, which are extrapolated from a Gaussian smearing of 0.2 eV. Each energy had a search for lower electronic states. rev-vdW-DF2's also tested for a magnet, and the other methods have spin only where it found one. In a bond or a structure the slab's atoms are marked (s) and the layer's (l), and z is from the slab's highest atom under the layer alone. Atoms count as bonded within 1.22 times the sum of their covalent radii plus 0.1 Å, and hollows of different stacking aren't told apart. Wavenumbers are with the slab held still, so by the reduced mass the stretch of a bond to one of its atoms is too low, by up to about half where that atom is much the lighter. The layer is held still too, so the stretch of a heavy atom's bond to one of its light atoms can be several times too low. The layer serves as the surface. Its atoms stay near their places in the lowest arrangement found in which all touch the slab, and none of the slab's moves by over about 1.8 Å. Each energy is taken against that layer alone. Whatever the equation names is added to the whole layer. Whether such a layer would form, or last at a process's temperature, isn't tested here. Each reactant and product is at its lowest found, in a cell of its own with the whole layer. But H2* was sought by landing the free molecule, so a lower form may lie behind a barrier. A path may pass through such a form, and the values still count from the given one.", "the_layer_alone_in_rev-vdW-DF2": {"copies_by_their_bonds": {"Si to 1 Si and 1 Ta": 5, "Si to 3 Si and 1 Ta": 4, "Si to 2 Si and 2 Ta": 4, "Si to 1 Si": 2, "Si to 4 Si and 2 Ta": 1, "Si to 1 Si and 2 Ta": 1, "no bond to the slab": 1}, "contacts_of_bonding_length_between_copies": {"Si–Si": 20}, "it_rebuilds_the_face": "It moves atoms of the slab by up to about 1.6 Å."}, "search": "The learned potential PET-MAD began 18 scans and 40 guesses with the bonds half made, and refined the lowest. DFT tried 3 of its lowest paths, and a lower one may exist. Moves between sites are taken to be faster than the step.", "known_errors": ["Against 15 barriers of small molecules on Ru, Rh, Ir and NiAl, derived from measurements (three are those of functionals that match molecular beams, one of them RPBE), the mean absolute error was 0.41 eV (46% of the mean size) in rev-vdW-DF2, 0.50 (55%) in r²SCAN+rVV10, 0.35 (39%) in optB88-vdW and 0.16 (18%) in RPBE. On average rev-vdW-DF2 put the 7 from the gas 0.56 eV (77%) too low, the 5 splittings on the surface 0.29 eV (31%) too low and the 3 recombinations 0.28 eV (22%) too high. In rev-vdW-DF2, 29 differences between them of over 0.2 eV (0.87 on average) were 58% off, and 86% had the right sign. So rev-vdW-DF2 missed our pass mark (0.2 eV and 25%, with differences under 50% off and 85% right in sign). RPBE met it. Trends between faces are barely tested. No measured case had a halogen, a precursor or a large ligand, or was on Mo or a silicide.", "That check is of clean faces. Among spectators only two values were checked, water's binding among O on Ru and CO's barrier to burning among O on Rh (with 0.44 of a layer, against the measured 0.5), and the mean absolute error was 0.18 eV (20% of the mean size) in rev-vdW-DF2, 0.33 (37%) in r²SCAN+rVV10, 0.18 (21%) in optB88-vdW and 0.27 (30%) in RPBE. These are too few for a pass.", "A lower arrangement may exist. A fragment that is no step's reactant has seldom had such a start.", "Of 161 random states and tops on covered faces, a search twice as long from another seed found one lower by over 0.1 eV for 29 (18%), by 1.12 eV at most, and only a higher one for 25. It found one for 1 of the 2 that had none.", "In 14 random cases with no spin in the narrower cells, VASP's r²SCAN+rVV10 gave the saddles' heights over their two ends within 0.008 eV of this program's on average (1.0% of their mean size), and 0.04 eV at worst."], "outcome": "The top is a saddle that was converged on DFT's forces, with a negative curvature along its mode. DFT relaxations from its two sides gave the structures before and after it. Those could stop at 0.05 eV/Å, so either may be a shelf and no true minimum.", "top_above_the_reactants_eV": {"covered": {"rev-vdW-DF2": 0.61, "r²SCAN+rVV10": 0.52, "optB88-vdW": 0.68, "RPBE": 0.7, "range": "0.18 eV, 29% of their mean size (0.16 eV without RPBE)"}}, "top_above_the_free_molecule_eV": {"covered": {"rev-vdW-DF2": 0.54, "r²SCAN+rVV10": 0.46, "optB88-vdW": 0.58, "RPBE": 0.74, "range": "0.28 eV, 48% of their mean size (0.12 eV without RPBE)", "signs": "agree"}}, "top_above_the_products_eV": {"covered": {"rev-vdW-DF2": 1.71, "r²SCAN+rVV10": 1.85, "optB88-vdW": 1.78, "RPBE": 1.76, "range": "0.14 eV, 8% of their mean size (0.14 eV without RPBE)"}}, "reaction_energy_eV": {"covered": {"rev-vdW-DF2": -1.1, "r²SCAN+rVV10": -1.33, "optB88-vdW": -1.11, "RPBE": -1.05, "range": "0.28 eV, 24% of their mean size (0.23 eV without RPBE)", "signs": "agree"}, "clean": {"rev-vdW-DF2": -0.66, "r²SCAN+rVV10": -0.87, "optB88-vdW": -0.58, "RPBE": -0.44}}, "rates": {"about": "By transition-state theory, at kT/h over the highest in free energy of the top and the two sides, with no tunnelling, diffusion or count of equivalent paths. Where two fragments meet, a constant is per site, and is to be multiplied by both coverages. The adsorbate's atoms vibrate harmonically on a rigid slab, with imaginary modes and those under 50 cm⁻¹ raised to that, which understates the entropy of what is loosely bound. They leave out the layer's own vibrations and the entropy of its arrangements.", "°C": [200, 300, 400], "forward": {"rev-vdW-DF2_zero_point_change_to_the_top_eV": -0.04, "rev-vdW-DF2_prefactor_over_the_top_at_300_°C_per_s": "4.0e+10", "log10_rate_constant_per_s": {"rev-vdW-DF2": [4.7, 5.6, 6.2], "r²SCAN+rVV10": [5.6, 6.4, 6.9], "optB88-vdW": [4.0, 5.0, 5.7], "RPBE": [3.7, 4.8, 5.5], "range": [1.9, 1.6, 1.4], "range_without_RPBE": [1.6, 1.4, 1.2]}}, "backward": {"rev-vdW-DF2_zero_point_change_to_the_top_eV": -0.13, "rev-vdW-DF2_prefactor_over_the_top_at_300_°C_per_s": "8.7e+12", "log10_rate_constant_per_s": {"rev-vdW-DF2": [-4.0, -1.0, 1.1], "r²SCAN+rVV10": [-5.5, -2.2, 0.1], "optB88-vdW": [-4.8, -1.6, 0.6], "RPBE": [-4.5, -1.4, 0.8], "range": [1.5, 1.2, 1.0], "range_without_RPBE": [1.5, 1.2, 1.0]}}, "from_the_gas": {"about": "Of an ideal gas that is trapped at every collision, and then either leaves or takes this step, on 15 sites a nm².", "collisions_per_site_and_s_at_10_Pa": [57000.0, 52000.0, 48000.0], "log10_chance_per_collision": {"rev-vdW-DF2": [-7.2, -6.3, -5.6], "r²SCAN+rVV10": [-6.4, -5.6, -5.0], "optB88-vdW": [-7.7, -6.7, -5.9], "RPBE": [-9.3, -8.0, -7.1], "range": [2.9, 2.4, 2.1], "range_without_RPBE": [1.3, 1.1, 0.9]}}}, "in_rev-vdW-DF2": {"apart": {"H2*": "no bond to the slab", "H*": "H to 1 Si"}, "along_the_path": {"before": {"eV_against_the_top_on_the_structures_mesh": -0.59, "parting_H1–H2_Å": 0.75, "bonded": "no bond to the slab"}, "top": {"eV_against_the_top_on_the_structures_mesh": 0.0, "parting_H1–H2_Å": 1.01, "bonded": "H to 1 Si (×2)"}, "after": {"eV_against_the_top_on_the_structures_mesh": -1.25, "parting_H1–H2_Å": 3.6, "bonded": "H to 1 Si (×2)"}}, "at_the_top": {"bonds_to_the_slab_Å": {"H1–Si(l)": [1.78], "H2–Si(l)": [1.79]}, "bader_charge_e": -0.34, "bader_charges_e": {"H1": -0.16, "H2": -0.18}, "work_function_eV": {"the_layer_alone": 4.92, "with_it": 4.85}, "wavenumbers_cm-1": "931i 426 677 902 1038 1217", "structure_Å": "H1 0.00 0.00 2.15; H2 0.75 -0.51 1.71; Si(l) -1.67 0.30 1.62; Si(l) 1.17 -1.48 0.27"}}, "run_times": ["a search for a fragment's layers with the learned potential PET-MAD (120 atoms): 3,167 s on 16 vCPUs (AMD EPYC).", "anneals by molecular dynamics, and relaxations with a learned potential, and not DFT (105 atoms): 94 s on one shared H100.", "relaxations with a learned potential, and not DFT (105 atoms): 2 s on one shared H100.", "rev-vdW-DF2 relaxation of a slab in our DFT code, 5 runs (105 atoms): 73 to 184 s each on 16 vCPUs (AMD EPYC).", "rev-vdW-DF2 single point on a slab in our DFT code, with a search for lower electronic states, 4 runs (105 to 107 atoms): 61 to 1,145 s each on 16 vCPUs (AMD EPYC, Intel Xeon).", "a search for a fragment's poses with the learned potential PET-MAD (107 atoms): 170 s on 16 vCPUs (AMD EPYC).", "a search for a step's saddles with the learned potential PET-MAD (107 atoms): 1,772 s on 16 vCPUs (AMD EPYC).", "rev-vdW-DF2 search for a saddle and its ends in our DFT code, with the learned potential PET-MAD choosing the steps (107 atoms): 1,396 s on 16 vCPUs (Intel Xeon).", "r²SCAN+rVV10 single point on a slab in our DFT code, with a search for lower electronic states, 2 runs (105 to 107 atoms): 172 to 197 s each on 16 vCPUs (AMD EPYC).", "optB88-vdW single point on a slab in our DFT code, with a search for lower electronic states, 2 runs (105 to 107 atoms): 84 to 97 s each on 16 vCPUs (AMD EPYC).", "RPBE single point on a slab in our DFT code, with a search for lower electronic states, 2 runs (105 to 107 atoms): 51 to 109 s each on 16 vCPUs (AMD EPYC, Intel Xeon).", "rev-vdW-DF2 force constants of an adsorbate by finite differences in our DFT code (107 atoms): 477 s on 16 vCPUs (Intel Xeon)."]}